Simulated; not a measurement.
{"formula": "Sc6WO12", "space_group": "R-3", "property": "point defect", "of": {"defect": "Zr on Sc's site"}, "method": {"name": "r²SCAN supercell at one k-point, searched from several starting structures in PBEsol, corrected for its size, and set against HSE06's band edges", "program": "VASP 6.6.1, with our DFT code for the band edges and the permittivity, and pydefect 0.10.1 for the correction", "known_error": "Twenty donors' levels were 0.15 eV from measured ones on average, but the seven deeper than 0.1 eV were 0.4 off and the worst 1.4; formation energies were 0.5 eV off for Schottky and Frenkel pairs, nearly all in halides, and a like calculation of neutral oxygen vacancies was 0.8 eV off."}, "notes": ["Charges from +1 to −1 were calculated, in a supercell of 114 atoms whose images lie 11.1 Å apart. There, at one mean-value k-point, away from Γ, VASP relaxed eight defect structures with PBEsol, and then, with r²SCAN, the best at each charge that the defect held. A relaxation stops, often at its first step in the second functional, once it is predicted to gain under 4 meV more in the first or 8 meV in the second, and that gain is counted. One that runs out of steps may have up to 50 meV left. The size correction (after Kumagai and Oba) uses a static permittivity of 23 to 34 by axis.", "The band edges are HSE06's, by our DFT code, 4.7 eV apart. Aligned by the mean electrostatic potential, HSE06's valence-band top lies 0.67 eV below r²SCAN's, and its conduction-band bottom 0.47 eV above r²SCAN's, whose gap is 3.52 eV with the supercell's settings. These values leave out spin–orbit coupling, which narrows the ground state's gap by 0.07 eV. Unless it is said below, a deep level stays put while those edges move, so its depth changes by that edge's shift.", "Only the nearest neighbours are listed, so longer bonds may be left out.", "The remaining notes are on the crystal's structure and ground state.", "In a wide-gap oxide of Ti, V, Nb, Ta, Mo or W, the gap in r²SCAN is typically 0 to 15% below the measured edge of absorption, by our tests."], "caution": "Some of these results are doubtful; see the notes after them.", "values": {"stable_charges": null, "transition_levels": null, "formation_energy_with_fermi_level_at_valence_band_top_eV": null, "formation_energy_with_fermi_level_in_mid_gap_eV": null}, "structure": {"cell": {"a": 9.242, "c": 8.728}, "sites": [["Sc", "18f", 0.0331, 0.2498, 0.639], ["W", "3a", 0, 0, 0], ["O", "18f", 0.0243, 0.1848, 0.8796], ["O", "18f", 0.0242, 0.2169, 0.3945]], "relaxed_in": "r²SCAN", "starting_structure": "a calculated one from the Materials Cloud three-dimensional crystals database, as copied in the data set Massive Atomic Diversity"}, "ground_state": {"method": "r²SCAN", "program": "our DFT code", "energy_above_hull_meV_per_atom": 0, "magnetic_order": "none"}, "notes_on_the_results": {"notes": ["The defect's levels aren't settled, since at a charge of 0 a run didn't finish or didn't settle.", "The study goes on without counting those runs of the defect, so none of the numbers below is settled. As the Fermi level rises through the gap, the defect's charge goes from +1 to 0. (+1/0) lies 3.64 eV above the valence-band top and 1.02 eV below the conduction-band bottom: its electron traps itself on a single W (one with 6 O neighbours). That comes from the closed shell's own orbital, counted from the band edge, which avoids the self-interaction that spreads such a carrier. This level moves with that edge, so HSE06's shift is no part of its depth.", "At a charge of +1, it has 7 O at 2.04 to 2.44 Å, where Sc had 6 O at 2.04 to 2.21 Å. At a charge of 0 the defect has the trapped electron. 72% of its orbital is on one W. The W's 6 bonds to O, of 1.87 to 1.99 Å, lengthen by between 0.01 and 0.09 Å.", "Formation energy, not settled: −1.13 eV with the Fermi level in mid-gap (−3.46 eV at the valence-band top and 0.18 eV at the conduction-band bottom), under the conditions of growth that favour the defect most, with chemical potentials, counted from the elements at 0 K, of −4.71 eV for Zr and −4.76 eV for Sc, in equilibrium with elemental W and solid ZrO₂ from the Materials Project. Where the energy is below zero, the defect would form until it had moved the Fermi level.", "At a charge of 0 the defect can capture a hole from the valence-band top, which frees 3.64 eV. Its luminescence isn't settled, since its levels aren't, so these numbers are only for information. The atoms then move, by 1.8 amu^½ Å in mass-weighted distance, and give 0.94 eV to phonons, so the emission peaks at 2.70 eV. Of that relaxation, 0.30 eV is the correction for the cell's size, mostly for the ions' polarisation beyond it. The motion and its forces are only those within the cell. By the forces that set off that motion, the phonons' mean energy is 76 meV, and so the Huang–Rhys factor is 12. That makes the band 0.63 eV wide at half its height in the cold, and 0.66 eV at 300 K. The two states' parabolas cross 1.9 eV up, which is the classical barrier to capture without light. Any error in HSE06's gap passes into these energies.", "Where Zr has a partly filled d or f shell, its levels are less sure, since r²SCAN misplaces such a shell. At a charge of −1 the extra electrons spread widely from each of the search's usual starting structures that settled in PBEsol, whose conduction band lies too low. So four distorted starting structures were relaxed again at a k-point where that band lies 0.06 eV higher. None gave a settled structure with those electrons localised in the gap. A DX centre isn't ruled out."]}, "run_times": {"this_property": ["Our DFT code, HSE06 single point with band energies (19 atoms, 3×3×3 k-mesh, bands at 6 k-points): 71 s on 16 vCPUs (AMD EPYC).", "Our DFT code, r²SCAN single point with band energies (19 atoms, 100 k-points, bands at 4 k-points): 12 s on 4 vCPUs (AMD EPYC).", "Our DFT code, r²SCAN DFPT Γ-point phonons, permittivity and Born charges with their ground state (19 atoms, 54 k-points, further k-points of its own for the field's response): 31 s on 16 vCPUs (AMD EPYC).", "pydefect, finite-size charge corrections, 15 runs: 3 to 6 s each on 4 vCPUs, summing to 59 s.", "Its runs, timed or not, include those on the perfect crystal, and any on an element, but not those behind its hull of competing phases."]}}